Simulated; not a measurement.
{"formula": "CsSbPo2", "space_group": "P2_1/c", "property": "point defect", "of": {"defect": "Cs on Sb's site"}, "method": {"name": "r²SCAN+rVV10 supercell at one k-point, searched from several starting structures in PBEsol, corrected for its size, and set against HSE06's band edges", "program": "VASP 6.6.1, with our DFT code for the band edges and the permittivity, and pydefect 0.10.1 for the correction", "known_error": "This sort of defect wasn't checked systematically, but donors' levels deeper than 0.1 eV were 0.4 eV from measured ones on average, and anion vacancies' 0.6 eV; formation energies were 0.5 eV off for Schottky and Frenkel pairs, nearly all in halides, and a like calculation of neutral oxygen vacancies was 0.8 eV off."}, "notes": ["Charges from 0 to −2 were calculated, in a supercell of 48 atoms whose images lie 11.1 Å apart. There, at one mean-value k-point, away from Γ, VASP relaxed eight defect structures with PBEsol, and then, with r²SCAN+rVV10, the best at each charge that the defect held. A relaxation stops, often at its first step in the second functional, once it is predicted to gain under 4 meV more in the first or 8 meV in the second, and that gain is counted. One that runs out of steps may have up to 50 meV left. The size correction (after Kumagai and Oba) uses a static permittivity of 10 to 34 by axis.", "Only the nearest neighbours are listed, so longer bonds may be left out.", "The remaining notes are on the crystal's structure and ground state.", "Rough estimates, from structures that learned potentials relaxed, put some other structures of this formula higher, and DFT didn't calculate them.", "Nearly all the compounds of Po from which the hull is built are copies of like elements' compounds, so a missing competing phase is likelier than usual.", "The ground state's band edges weren't searched for again with spin–orbit coupling, so its gap with that may be too wide. The ground state's two gaps alone don't show whether spin–orbit coupling has inverted the bands.", "Without spin–orbit coupling, the gap in r²SCAN+rVV10 of a compound of Pb, Bi or Po can be far wider than the real one, as it is in PbTe and Bi₂Te₃.", "With spin–orbit coupling a gap in r²SCAN+rVV10 is usually too narrow, unless the bands are inverted, so it needn't be nearer the real one than the gap without."], "caution": "Some of these results are doubtful; see the notes after them.", "values": {"stable_charges": null, "transition_levels": null, "formation_energy_with_fermi_level_at_valence_band_top_eV": null, "formation_energy_with_fermi_level_in_mid_gap_eV": null}, "structure": {"cell": {"a": 7.769, "b": 11.117, "c": 8.245, "beta": 103.47}, "sites": [["Cs", "4e", 0.1905, 0.0479, 0.2784], ["Sb", "4e", 0.4099, 0.6716, 0.3715], ["Po", "4e", 0.1449, 0.7564, 0.5354], ["Po", "4e", 0.3229, 0.0782, 0.7883]], "relaxed_in": "r²SCAN+rVV10", "starting_structure": "a guess, made by putting other elements into another crystal's structure, with its cell estimated from like compounds, by learned potentials and a fit to DFT's volumes"}, "ground_state": {"method": "r²SCAN+rVV10", "program": "our DFT code", "energy_above_hull_meV_per_atom": 20, "magnetic_order": "none"}, "notes_on_the_results": {"notes": ["The band edges are HSE06's, by our DFT code, 0.7 eV apart. Aligned by the mean electrostatic potential, HSE06's valence-band top lies 0.17 eV below r²SCAN+rVV10's, and its conduction-band bottom 0.10 eV above r²SCAN+rVV10's, whose gap is 0.48 eV with the supercell's settings. These values leave out spin–orbit coupling, which narrows the ground state's gap by 0.19 eV. Unless it is said below, a deep level stays put while those edges move, so its depth changes by that edge's shift.", "The defect's levels aren't settled, since at a charge of 0 the whole cell rearranged. Started from the same rearrangement, the perfect supercell gains nothing that matters in PBEsol, so the rearrangement is the defect's own, and reaches too far for this cell.", "The study goes on without counting those runs of the defect, so none of the numbers below is settled. That leaves no calculated state at a charge of 0, though one there may be stable. It may lie far lower, so any formation energy below may be far too high, and any charge beyond those that were calculated is a guess. As the Fermi level rises through the gap, the defect's charge goes from 0 to −1, then −2. (0/−1) isn't settled: at a charge of 0, a state that holds its hole may be missing. (−1/−2) lies 0.38 eV above the valence-band top and 0.37 eV below the conduction-band bottom: its hole traps itself on a pair of Po that were 3.96 Å apart. That comes from the closed shell's own orbital, counted from the band edge, which avoids the self-interaction that spreads such a carrier. This level moves with that edge, so HSE06's shift is no part of its depth. In our tests a carrier that spreads this far over its neighbours came out 0.2 to 0.3 eV too deep in a cell of the usual size. It isn't known whether the defect can turn positive.", "At a charge of −2, it has 5 Po at 3.62 to 3.68 Å, 2 Cs at 3.88 to 4.32 Å and 2 Sb at 4.24 Å, where Sb had 4 Po at 2.87 to 3.25 Å and 2 Cs at 3.85 to 4.51 Å, and lies 0.3 Å off the site, and 3 Po atoms have moved 0.6 to 0.7 Å away from the defect's site. At a charge of −1 the defect has the trapped hole. It is shared by two Po, which close from 3.96 to 3.61 Å and hold 32% and 26% of its orbital.", "Formation energy, not settled: 1.61 eV with the Fermi level in mid-gap (1.97 eV or less at the valence-band top and 0.87 eV at the conduction-band bottom), under the conditions of growth that favour the defect most, with chemical potentials, counted from the elements at 0 K, of −1.96 eV for Cs and 0.00 eV for Sb, in equilibrium with elemental Sb, solid Cs₂Po₃ (structure by analogy) and solid Cs₂Po₅ (structure by analogy). These energies put the crystal 20 meV per atom above its competing phases of other formulas, which is within the functional's error, so it is taken as level with them, which narrows the chemical potentials' range or fixes them.", "At a charge of −1 the defect can capture an electron from the conduction-band bottom, which frees 0.37 eV. Its luminescence isn't settled, since its levels aren't, so these numbers are only for information. The atoms then move, by 15.2 amu^½ Å in mass-weighted distance, and give 0.37 eV to phonons, which is more than that, so it gives off no light. Of that relaxation, 0.06 eV is the correction for the cell's size, mostly for the ions' polarisation beyond it. The motion and its forces are only those within the cell. By the forces that set off that motion, the phonons' mean energy is 7 meV, and so the Huang–Rhys factor is 53. The two states' parabolas cross 0.00 eV up, which is the classical barrier to capture without light. Any error in HSE06's gap passes into these energies.", "At a charge of 0 at least one starting structure didn't settle, or rearranged the whole cell, and is left out.", "These further numbers aren't settled. A state at a charge of 0 isn't counted, since the whole cell rearranged. If it is counted, then by r²SCAN+rVV10's own states, at 0 and −2, without the trapped one, (0/−2) lies 0.17 eV below the conduction-band bottom. The formation energy in mid-gap is then 1.21 eV, under the conditions of growth that favour the defect most."]}, "run_times": {"this_property": ["Our DFT code, r²SCAN single point (16 atoms, 12 k-points): 47 s on 4 vCPUs (Intel Xeon).", "Our DFT code, r²SCAN single point (16 atoms, 60 k-points): 35 s on 16 vCPUs (Intel Xeon).", "Our DFT code, r²SCAN single point with band energies, 3 runs (16 atoms, 45 k-points): from 19 s (bands at 4 k-points) to 62 s (bands at 100 k-points) on 16 vCPUs (Intel Xeon), summing to 2.1 min.", "Our DFT code, HSE06 single point with band energies (16 atoms, 20 k-points, bands at 5 k-points): 4.0 min on 32 vCPUs (AMD EPYC).", "Our DFT code, r²SCAN DFPT Γ-point phonons, permittivity and Born charges with their ground state (16 atoms, 60 k-points): 2.4 h on 16 vCPUs (Intel Xeon).", "pydefect, finite-size charge corrections, 14 runs: 3 to 10 s each on 4 vCPUs (AMD EPYC), summing to 58 s.", "Its runs, timed or not, include those on the perfect crystal, and any on an element, but not those behind its hull of competing phases."]}}